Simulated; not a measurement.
{"formula": "Fr2KGdI6", "space_group": "Fm-3m", "property": "electric field gradients and quadrupole couplings", "method": {"name": "r²SCAN+rVV10", "program": "dft", "known_error": "In our tests on 74 crystals, none a known magnet or with a U, 83 quadrupole couplings lay typically 10% from the measured ones, but small ones can be far off, and in four salts with nearly degenerate d orbitals Fe's Mössbauer splittings were mostly 1.6 to 3 times too large."}, "notes": ["The gradients are for atoms at rest. Vzz is the tensor's principal value of largest size. A coupling is the size of eQVzz/h, for the isotope's tabulated quadrupole moment Q (Stone, IAEA, INDC(NDS)-0833, 2021).", "Spin–orbit coupling is left out, which can move the gradients at and beside Gd and I. In our tests it moved some heavy elements' by next to nothing, and Bi's in Bi₂Se₃ by over half.", "The gradients are those of the magnetic state, whose order, uneven filling of the orbitals or slight distortion can give a site a gradient or an asymmetry that the structure's symmetry forbids. Where it makes a site's atoms differ, the largest is given. An NQR line leaves out the hyperfine field of that order, which would split it.", "The remaining notes are on the crystal's structure and ground state.", "Nearly all the compounds of Fr from which the hull is built are copies of like elements' compounds, so a missing competing phase is likelier than usual.", "The gap of a halide in r²SCAN+rVV10 is typically 25 to 35% too narrow, by our tests.", "With spin–orbit coupling a gap in r²SCAN+rVV10 is usually too narrow, so it needn't be nearer the real one than the gap without.", "r²SCAN+rVV10 can choose the wrong magnetic order, or give one to a crystal that really has none."], "caution": "The crystal's structure or ground state is in some doubt; see the notes after the results.", "structure": {"cell": {"a": 12.576}, "sites": [["Fr", "8c", 0.25, 0.25, 0.25], ["K", "4a", 0, 0, 0], ["Gd", "4b", 0.5, 0.5, 0.5], ["I", "24e", 0.26, 0, 0]], "relaxed_in": "r²SCAN+rVV10", "starting_structure": "a guess, made by putting other elements into another crystal's structure, with its cell estimated from like compounds, by learned potentials and a fit to DFT's volumes"}, "values": {"sites": {"Fr": {"Vzz_1e21_V_per_m2": 0.0}, "K": {"Vzz_1e21_V_per_m2": 0.0}, "Gd": {"Vzz_1e21_V_per_m2": 0.0}, "I": {"Vzz_1e21_V_per_m2": 9.17, "asymmetry": 0.0, "Vzz_axis": "along ⟨100⟩ (along its bonds to Gd and K)", "isotope": "127I", "quadrupole_coupling_size_MHz": 153, "highest_NQR_line_MHz": 45.8}}}, "ground_state": {"method": "r²SCAN+rVV10", "program": "dft", "energy_above_hull_meV_per_atom": 34, "magnetic_order": "ferromagnetic", "kind_of_order_is_decided_in_this_method": false}, "notes_on_the_results": {"notes": ["Among the atoms of I, Vzz lies along 3 different directions.", "By Löwdin's projections, I's p orbital along the axis of Vzz holds 1.77 electrons, and the two across it 1.89 each on average. These counts move charge from anions to cations, so they compare only between sites with like neighbours, and to about 0.03 electron. In our tests an imbalance of under 0.2 electron followed the gradient poorly.", "The remaining notes are on the crystal's structure and ground state.", "The magnetic order is undecided, since the lowest states are too close to rank with confidence. The spins lie 8.9 Å or more apart and hardly couple, so they would be paramagnetic at all but the lowest temperatures."]}, "run_times": {"this_property": ["r²SCAN+rVV10 single point with electric field gradients (10 atoms, 108 k-points, spin-polarised): 3.0 min on 4 vCPUs (Intel Xeon).", "r²SCAN+rVV10 single point (10 atoms, 108 k-points, spin-polarised): 2.7 min on 4 vCPUs (Intel Xeon).", "Together these used 23 vCPU-minutes."]}}